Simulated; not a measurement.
{"formula": "Ba2CaTeO6", "space_group": "Fm-3m", "property": "point defect", "of": {"defect": "interstitial H"}, "method": {"name": "HSE06 supercell at one k-point, with the atoms held where r²SCAN left them after a search in PBEsol, and corrected for its size", "program": "VASP 6.6.1, with our DFT code for the band gap and the permittivities, and pydefect 0.10.1 for the correction", "known_error": "This sort of defect wasn't checked systematically, but donors' levels deeper than 0.1 eV were 0.3 eV from measured ones on average, and anion vacancies' 0.5 eV."}, "notes": ["Charges from +1 to −1 were calculated, in a supercell of 60 atoms whose images lie 10.3 Å apart. There, at one mean-value k-point, away from Γ, VASP relaxed ten defect structures with PBEsol, and then, with r²SCAN, the best at each charge that the defect held. A relaxation stops, often at its first step in the second functional, once it is predicted to gain under 4 meV more in the first or 8 meV in the second, and that gain is counted. One that runs out of steps may have up to 50 meV left. The size correction (after Kumagai and Oba) uses a static permittivity of 17.1.", "VASP then ran HSE06 on four of the defect's structures and on the perfect cell, with the atoms held. Those are the states that were stable in r²SCAN or might become so, and the hybrid hasn't tested any other charge. The valence-band top is the perfect cell's highest level, moved by r²SCAN's step from its k-point to the true top, and the gap of 5.2 eV is HSE06's by our DFT code. These values leave out spin–orbit coupling, which hardly changes the ground state's gap.", "Only its likeliest places were calculated, so a lower one may have been missed. Only the nearest neighbours are listed, so longer bonds may be left out.", "The remaining notes are on the crystal's structure and ground state.", "The gap in r²SCAN is typically 20 to 30% too narrow, by our tests."], "caution": "Some of these results are doubtful; see the notes after them.", "values": {"host_band_gap_eV": 5.22, "stable_charges": [1, -1], "transition_levels": [{"charges": "+1/-1", "above_valence_band_eV": 3.87, "below_conduction_band_eV": 1.36}]}, "structure": {"cell": {"a": 8.409}, "sites": [["Ba", "8c", 0.25, 0.25, 0.25], ["Ca", "4a", 0, 0, 0], ["Te", "4b", 0.5, 0.5, 0.5], ["O", "24e", 0.2705, 0, 0]], "relaxed_in": "r²SCAN", "starting_structure": "a calculated one from the Materials Project"}, "ground_state": {"method": "r²SCAN", "program": "our DFT code", "energy_above_hull_meV_per_atom": 0, "magnetic_order": "none"}, "notes_on_the_results": {"notes": ["As the Fermi level rises through the gap, the defect's charge goes from +1 to −1. (+1/−1) lies 3.87 eV above the valence-band top and 1.36 eV below the conduction-band bottom. It takes more than one electron at once (negative U), and there the charge 0 lies 0.32 eV higher.", "Counting from the valence-band top, the study from r²SCAN's energies, in the same gap, has (+1/−1) at 3.95 eV.", "At a charge of +1, it has 1 O at 0.98 Å. At a charge of −1, it has 1 O at 0.97 Å, and one O atom has moved 1.0 Å away from it.", "In r²SCAN the lowest state at a charge of −1 came from the proton's own structure, and lies 0.89 eV below the best from the other starting structures. From +1 to that state the H stays bonded to O, and one Te–O bond lengthens from 2.07 to 2.77 Å.", "HSE06 often makes so wide a gap too narrow, by a few tenths of an eV or, in the widest, by over 2 eV, so levels may lie further from one edge or both than is given, and one just inside the true gap may be missed."]}, "run_times": {"this_property": ["Our DFT code, HSE06 single point with band energies (10 atoms, 4×4×4 k-mesh, bands at 1 k-point): 30 s on 16 vCPUs (AMD EPYC).", "Our DFT code, r²SCAN single point with band energies (10 atoms, 5×5×5 k-mesh, bands at 4 k-points): 4 s on 4 vCPUs (AMD EPYC).", "Our DFT code, r²SCAN DFPT Γ-point phonons, permittivity and Born charges with their ground state (10 atoms, 4×4×4 k-mesh, further k-points of its own for the field's response): 63 s on 4 vCPUs (Intel Xeon Platinum 8488C).", "pydefect, finite-size charge corrections, 14 runs: 2 s each on 4 vCPUs, summing to 28 s.", "Its runs, timed or not, include those on the perfect crystal, and the semilocal search for the defect's structures."]}}